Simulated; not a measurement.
{"formula": "WNi2Pd5", "space_group": "Pbam", "property": "relaxed structure and formation energy", "method": {"name": "r²SCAN", "program": "dft", "known_error": "On alloys and other crystals with few anions or none in our tests, it missed measured formation enthalpies by 0.05 eV per atom and volumes by 1.5% on average. Its competing phases and elements may have used any of our builds. Put on one zero, their energies agreed within 0.13 meV per atom in nine of ten, but about one magnetic run in fifty ended in another state."}, "notes": ["A learned potential took the relaxation's first steps, and DFT finished it. No distortion of lower symmetry was looked for, except any that an order of spins or orbitals brings, so the crystal may be unstable against one.", "The values with spin–orbit coupling rest on a further run, with no atom moved. All the others leave it out.", "The hull is built from a list of measured and predicted phases of these elements, in the same method. Most of those were relaxed by a learned potential and then loosely by DFT, which in a few left the potential's cell as it was.", "In our tests the cohesive energies of 22 transition metals missed by 0.4 eV per atom on average, and a compound carries its elements' errors in proportion.", "The states at the Fermi level are averaged over about 0.1 eV.", "A label such as Pd1 counts that element's sites, in the structure's order.", "The formation energy is relative to bcc W, ferromagnetic fcc Ni and fcc Pd (ferromagnetic in r²SCAN, unlike the real metal; the moments lower that metal by about 10 meV per Pd atom).", "Our list of phases has no other structure of this formula, so none was compared."], "structure": {"cell": {"a": 5.434, "b": 10.825, "c": 3.775}, "sites": [["W", "2a", 0, 0, 0], ["Ni", "4h", 0.2406, 0.1176, 0.5], ["Pd", "2c", 0, 0.5, 0], ["Pd", "4g", 0.0087, 0.2434, 0], ["Pd", "4h", 0.2463, 0.878, 0.5]], "relaxed_in": "r²SCAN", "before_relaxation": {"source": "a calculated one from the Alexandria database", "space_group": "Pbam", "cell": {"a": 5.491, "b": 10.949, "c": 3.823}, "sites": [["W", "2a", 0, 0, 0], ["Ni", "4h", 0.2414, 0.1177, 0.5], ["Pd", "2c", 0, 0.5, 0], ["Pd", "4g", 0.0099, 0.2429, 0], ["Pd", "4h", 0.2459, 0.878, 0.5]]}}, "values": {"formation_energy_eV_per_atom": -0.015, "energy_above_hull_meV_per_atom": 75, "cohesive_energy_eV_per_atom": 4.74, "band_gap_eV": 0.0, "states_at_fermi_level_per_eV_per_atom": 0.57, "unenhanced_sommerfeld_coefficient_mJ_per_K2_per_mol_of_atoms": 1.34, "density_g_per_cm3": 12.46, "volume_Å3_per_atom": 13.88, "magnetic_order": "none", "formation_energy_with_spin_orbit_eV_per_atom": -0.012, "band_gap_with_spin_orbit_eV": 0.0, "states_at_fermi_level_with_spin_orbit_per_eV_per_atom": 0.58, "dimensions_of_bonding": 3, "is_polar": false, "nearest_neighbours_Å": {"Ni–Pd": 2.59, "W–Ni": 2.63, "W–Pd": 2.64}, "neighbours": {"W": "4 Ni at 2.63 Å and 8 Pd (2 at 2.64, 4 at 2.66 and 2 at 2.72 Å) [cuboctahedron]", "Ni": "10 Pd at 2.59 to 2.82 Å and 2 W at 2.63 Å [cuboctahedron]", "Pd1": "4 Ni at 2.68 Å, 6 Pd (4 at 2.68 and 2 at 2.78 Å) and 2 W at 2.72 Å [cuboctahedron]", "Pd2": "1 W at 2.64 Å, 4 Ni (2 at 2.65 and 2 at 2.82 Å) and 7 Pd at 2.69 to 2.78 Å [cuboctahedron]", "Pd3": "4 Ni at 2.59 to 2.82 Å, 2 W at 2.66 Å and 6 Pd (2 at 2.68, 2 at 2.69 and 2 at 2.73 Å) [cuboctahedron]"}, "shortest_distances_of_other_pairs_Å": {"Ni–Ni": 3.65, "W–W": 3.78}, "lowest_mixture_of_other_formulas": [{"formula": "WPd8", "space_group": "I4/mmm", "share_of_atoms": 0.703, "formation_energy_eV_per_atom": -0.107, "structure_is_from": "Alexandria"}, {"formula": "WNi4", "space_group": "I4/m", "share_of_atoms": 0.234, "formation_energy_eV_per_atom": -0.061, "structure_is_from": "the Materials Project"}, {"formula": "Ni", "share_of_atoms": 0.062}], "energy_above_that_mixture_meV_per_atom": 75}, "notes_on_the_results": {"notes": ["No lower state came from starting with parallel or opposed spins."]}, "run_times": {"relaxation_and_ground_state": ["The learned potential PET-OMat, first guess at the structure, which DFT may not use (16 atoms): 6 s on 4 vCPUs (AMD EPYC).", "r²SCAN single point, 3 runs (16 atoms): from 19 s (216 k-points, light settings) to 53 s (48 k-points, spin-polarised) on 4 vCPUs (Intel Xeon), summing to 92 s.", "r²SCAN single point, 9 runs: from 20 s (16 atoms, 420 k-points) to 81 s (32 atoms, 108 k-points, spin-polarised, light settings) on 16 vCPUs (Intel Xeon), summing to 5.8 min.", "r²SCAN relaxation (16 atoms, 180 k-points, 6 steps): 24 s on 16 vCPUs (Intel Xeon).", "r²SCAN single point with band energies (16 atoms, 216 k-points, bands at 202 k-points): 45 s on 16 vCPUs (Intel Xeon).", "r²SCAN single point with density of states (16 atoms, 96 k-points, 768-point k-mesh for the density of states): 21 s on 16 vCPUs (Intel Xeon).", "r²SCAN+SOC single point with density of states (16 atoms, 96 k-points, 768-point k-mesh for the density of states): 1.7 min on 16 vCPUs (Intel Xeon).", "Together these used 2.5 vCPU-hours."]}}